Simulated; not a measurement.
{"formula": "BiTe", "space_group": "P-3m1", "property": "shifts of the vibrations at Γ with pressure", "method": {"name": "harmonic modes at Γ, from force constants by displacements in r²SCAN+rVV10, in cells with 2% less and more volume, with the shape and atoms relaxed", "program": "The DFT code, with our own scripts for the modes and their slopes", "known_error": "In our only test on a metal, Sb, the slope was nearly twice the measured one, while in 14 insulators without moments, half of 62 measured slopes, all under 10 cm⁻¹ per GPa, were met within 0.4."}, "notes": ["A Grüneisen parameter is −d ln ν/d ln V, and a slope is that times the frequency over the bulk modulus, both at zero pressure and 0 K.", "Under 50 cm⁻¹ neither a Grüneisen parameter nor a slope counts as a value, since a small error in the forces can change them much.", "In our tests, two codes' Grüneisen parameters differed by up to 0.15 for lines above 170 cm⁻¹, and mostly by up to 0.4 for those from 90 to 150, and none under 90 was compared. For a line near 90 cm⁻¹ that pressure softens fast, they were −5.9 and −4.4.", "The k-points can move a metal's low modes far: in our tests a denser mesh raised one by half in one metal, and made a large imaginary one real in another.", "The vibrations are calculated without spin–orbit coupling, which can shift them with such heavy atoms."], "caution": "Some of these results are doubtful; see the notes after them.", "values": {"highest_mode_slope_cm-1_per_GPa": 2.0, "highest_mode_gruneisen_parameter": 0.4, "least_gruneisen_parameter_of_modes_from_50_cm-1": 0.0, "modes": [{"frequency_cm-1": 15, "symmetry": "Eg", "allowed_in": "Raman", "gruneisen_parameter": null, "slope_cm-1_per_GPa": null, "kinetic_energy_and_motion": "Bi 63%, Te 37%"}, {"frequency_cm-1": 22, "symmetry": "A1g", "allowed_in": "Raman", "gruneisen_parameter": null, "slope_cm-1_per_GPa": null, "kinetic_energy_and_motion": "Bi 53%, Te 47%"}, {"frequency_cm-1": 22, "symmetry": "Eu", "allowed_in": "infrared", "gruneisen_parameter": null, "slope_cm-1_per_GPa": null, "kinetic_energy_and_motion": "Bi 93%"}, {"frequency_cm-1": 30, "symmetry": "A2u", "allowed_in": "infrared", "gruneisen_parameter": null, "slope_cm-1_per_GPa": null, "kinetic_energy_and_motion": "Bi 88%"}, {"frequency_cm-1": 38, "symmetry": "Eu", "allowed_in": "infrared", "gruneisen_parameter": null, "slope_cm-1_per_GPa": null, "kinetic_energy_and_motion": "Bi 71%, Te 29%"}, {"frequency_cm-1": 38, "symmetry": "Eg", "allowed_in": "Raman", "gruneisen_parameter": null, "slope_cm-1_per_GPa": null, "kinetic_energy_and_motion": "Bi 72%, Te 28%"}, {"frequency_cm-1": 58, "symmetry": "A2u", "allowed_in": "infrared", "gruneisen_parameter": 1.6, "slope_cm-1_per_GPa": 3.1, "kinetic_energy_and_motion": "Bi 56%, Te 44%"}, {"frequency_cm-1": 60, "symmetry": "A1g", "allowed_in": "Raman", "gruneisen_parameter": 1.7, "slope_cm-1_per_GPa": 3.5, "kinetic_energy_and_motion": "Bi 54%, Te 46%"}, {"frequency_cm-1": 69, "symmetry": "Eu", "allowed_in": "infrared", "gruneisen_parameter": 2.0, "slope_cm-1_per_GPa": 4.7, "kinetic_energy_and_motion": "Te 62%, Bi 38%; stretches Bi–Te"}, {"frequency_cm-1": 78, "symmetry": "Eg", "allowed_in": "Raman", "gruneisen_parameter": 2.9, "slope_cm-1_per_GPa": 7.5, "kinetic_energy_and_motion": "Te 70%, Bi 30%; stretches Bi–Te"}, {"frequency_cm-1": 102, "symmetry": "Eu", "allowed_in": "infrared", "gruneisen_parameter": 0.6, "slope_cm-1_per_GPa": 1.9, "kinetic_energy_and_motion": "Te 95%"}, {"frequency_cm-1": 102, "symmetry": "Eg", "allowed_in": "Raman", "gruneisen_parameter": 0.6, "slope_cm-1_per_GPa": 2.0, "kinetic_energy_and_motion": "Te 84%, Bi 16%; stretches Bi–Te"}, {"frequency_cm-1": 104, "symmetry": "Eu", "allowed_in": "infrared", "gruneisen_parameter": 0.7, "slope_cm-1_per_GPa": 2.4, "kinetic_energy_and_motion": "Te 70%, Bi 30%; stretches Bi–Te"}, {"frequency_cm-1": 107, "symmetry": "Eg", "allowed_in": "Raman", "gruneisen_parameter": 1.0, "slope_cm-1_per_GPa": 3.4, "kinetic_energy_and_motion": "Te 76%, Bi 24%"}, {"frequency_cm-1": 109, "symmetry": "A2u", "allowed_in": "infrared", "gruneisen_parameter": 0.4, "slope_cm-1_per_GPa": 1.5, "kinetic_energy_and_motion": "Te 93%; stretches Bi–Te"}, {"frequency_cm-1": 112, "symmetry": "Eg", "allowed_in": "Raman", "gruneisen_parameter": 0.3, "slope_cm-1_per_GPa": 1.1, "kinetic_energy_and_motion": "Bi 96%; stretches Bi–Bi"}, {"frequency_cm-1": 116, "symmetry": "A1g", "allowed_in": "Raman", "gruneisen_parameter": 0.7, "slope_cm-1_per_GPa": 2.8, "kinetic_energy_and_motion": "Te 100%; stretches Bi–Te"}, {"frequency_cm-1": 130, "symmetry": "A1g", "allowed_in": "Raman", "gruneisen_parameter": 0.0, "slope_cm-1_per_GPa": -0.1, "kinetic_energy_and_motion": "Bi 97%"}, {"frequency_cm-1": 131, "symmetry": "A2u", "allowed_in": "infrared", "gruneisen_parameter": 0.3, "slope_cm-1_per_GPa": 1.1, "kinetic_energy_and_motion": "Te 59%, Bi 41%; stretches Bi–Te"}, {"frequency_cm-1": 139, "symmetry": "A1g", "allowed_in": "Raman", "gruneisen_parameter": 0.6, "slope_cm-1_per_GPa": 2.7, "kinetic_energy_and_motion": "Te 51%, Bi 49%; stretches Bi–Te"}, {"frequency_cm-1": 142, "symmetry": "A1g", "allowed_in": "Raman", "gruneisen_parameter": 0.4, "slope_cm-1_per_GPa": 2.0, "kinetic_energy_and_motion": "Te 53%, Bi 47%; stretches Bi–Te"}, {"frequency_cm-1": 142, "symmetry": "A2u", "allowed_in": "infrared", "gruneisen_parameter": 0.4, "slope_cm-1_per_GPa": 2.0, "kinetic_energy_and_motion": "Te 53%, Bi 47%; stretches Bi–Te"}], "bulk_modulus_GPa": 30, "percent_change_of_axes_for_1_percent_of_volume": {"a": 0.17, "c": 0.66}}, "structure": {"cell": {"a": 4.422, "c": 24.746}, "sites": [["Bi", "2c", 0, 0, 0.1277], ["Bi", "2d", "1/3", "2/3", 0.2911], ["Bi", "2d", "1/3", "2/3", 0.5335], ["Te", "2c", 0, 0, 0.3604], ["Te", "2d", "1/3", "2/3", 0.0593], ["Te", "2d", "1/3", "2/3", 0.7902]], "relaxed_in": "r²SCAN+rVV10", "starting_structure": "a measured one from the Crystallography Open Database"}, "ground_state": {"method": "r²SCAN+rVV10", "program": "dft", "energy_above_hull_meV_per_atom": 4, "magnetic_order": "none"}, "notes_on_the_results": {"notes": ["If it's really a metal, free electrons largely hide the infrared lines.", "The lowest frequency is too near zero to tell whether the crystal would distort, since for such a vibration a real one under 20 cm⁻¹ can't be told from an imaginary one.", "A separate calculation of its harmonic spectrum, by frozen waves, found no imaginary mode at its own wavevectors.", "The remaining notes are on the crystal's structure and ground state.", "The ground state's bands, in r²SCAN+rVV10, touch or overlap only slightly, and that functional can close a real gap.", "Spin–orbit coupling takes the ground state's density of states at the Fermi level from 0.02 to 0.07 per eV per atom."]}, "run_times": {"this_property": ["r²SCAN+rVV10 relaxation in a fixed cell, 7 runs (12 atoms, 144 k-points): from 9 s (1 step) to 30 s (6 steps) on 16 vCPUs (AMD EPYC), summing to 2.3 min.", "r²SCAN+rVV10 finite-difference Γ-point phonons with their ground state, 3 runs (12 atoms, 242 k-points): 11 to 14 min each on 16 vCPUs (AMD EPYC), summing to 39 min.", "Together these used 11 vCPU-hours."]}}